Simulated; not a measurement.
{"what": "The passage of one Au atom through monolayer h-BN with a single B vacancy whose 3 rim atoms are replaced by O.", "series": ["Metals through monolayer h-BN with a single B vacancy whose 3 rim atoms are replaced by O (the metal changes)", "Au through openings in monolayer h-BN (the opening changes)"], "method": "Plane-wave PAW DFT in our DFT code, with a smooth cutoff about 540 eV, Gaussian smearing of 0.01 eV, a dipole correction and a search for lower electronic states at each minimum and top. Structures, and every value that names no other method, are from r²SCAN+rVV10 on Γ alone, at its own lattice constant. The values of HSE06+rVV10, rev-vdW-DF2, RPBE are single points at those structures, and not their own minima or saddles. HSE06's rVV10 has our DFT code's own fitted damping. RPBE has no dispersion. The periodic cell is neutral, with one guest, and the sheet free-standing, with no substrate, metal film or field. Energies are static, with no zero-point or thermal terms, and with collinear spin and no spin–orbit coupling.", "search": "The learned potential PET-MAD-S 1.6 proposed the structures: it dropped the atom on up to ten spots of each face (or of one, where they're alike) and put it at 16 random places in the sheet, all within 2.3 Å of the defect's middle, and relaxed 11 ways through, of which 1 had its minima relaxed in DFT. The minima and tops given here were then relaxed in r²SCAN+rVV10, with every atom free and the cell fixed, the tops by a climbing elastic band. The atom was also dropped into the widest channel in r²SCAN+rVV10 itself. The path is the lowest over all those hops, which may be joined through copies by symmetry. Hops that looked far lower than the highest weren't climbed. No path was tried on which the atom stays behind in place of one of the sheet's, so a lower route may exist.", "lab_check": "The barriers are unchecked, as we found no measured one for a metal's passage through a known opening. Against related measurements, mostly on supported sheets or bulk crystals, r²SCAN+rVV10 missed two of our marks. Taking a top under the free atom's energy plus 0.3 eV as passable, it gave 4 of 5 reported outcomes (3 of them inferred with DFT's help), but not the only one that was blocked, Au at bilayer silica. For K on graphene it gave a binding 46% (0.46 eV) stronger, and a height just over 7% lower, than those on graphite, against marks of 25% and 7%. It met our marks on 6 bond lengths in graphene's holes (1.2% off on average; 4 are EXAFS fits of N-doped carbon powders) and on adatoms' sites and magnetism (5 of 6 right, but not Co's site).", "known_errors": "The search can miss a lower path or minimum. A second one, with other random starts and twice the effort, moved 5 of 58 random cases' barriers by over 0.1 eV: one down by 0.4 eV (53%), and four up by 8 to 14%. Another learned potential led DFT to a barrier over 0.1 eV lower in 2 of 27 (by 4 to 5%), and to such a deeper minimum in 1 of 28 (by 7% of its binding). Cells about twice as large moved 10 barriers by 0.05 eV on average (1.5% of their mean, but 45% of the smallest), and their binding energies by up to 7%, though the cases that depend most on the k-mesh weren't among them. In 4 cases VASP, on the same structures, differed by up to 0.02 eV in the barrier (at most 8%) and up to 0.13 eV in the binding energy (29% of that one).", "definitions": "A minimum counts if the guest has pulled none of the sheet's atoms from its place and lies within 3.1 Å of the defect's axis, or else only where no other was found. A landing is the lowest such one that an atom dropped from that side relaxed into, which can lie within the sheet, or at which the proposed paths stopped at over 0.5 Å from the middle on that side, if the way from there has the same top. A barrier is the path's top over that landing, so it leaves out the energy to get away again afterwards. The binding energy is the free atom's and the empty sheet's, less that of the deepest minimum that counts, which needn't lie on the path. A height is over the sheet's middle plane, as that lies about the atom. The solid metal is fcc Au.", "empty_sheet": {"cell": "O3B35N33", "unstrained_lattice_constant_A": 2.499, "faces_are_alike": true, "widest_straight_channel_radius_to_the_nuclei_A": 1.54, "buckling_A": 0.01, "cell_moment_muB": {"r²SCAN+rVV10": 0.0, "HSE06+rVV10": 0.0, "rev-vdW-DF2": 0.0, "RPBE": 0.0}, "highest_filled_and_lowest_empty_level_from_the_upper_vacuum_eV": {"r²SCAN+rVV10": [-6.14, -0.83], "HSE06+rVV10": [-6.69, -1.02]}, "about": "This is the lowest form that was found from starts near the plain cut. One whose atoms have hopped to other sites could be lower.", "largest_move_as_the_opening_relaxed_A": 0.1}, "free_atom_moment_muB": {"r²SCAN+rVV10": 1.0, "HSE06+rVV10": 1.0, "rev-vdW-DF2": 1.0, "RPBE": 1.0}, "energies": {"barrier_from_above_eV": {"r²SCAN+rVV10": 3.22, "HSE06+rVV10": 3.49, "rev-vdW-DF2": 3.27, "RPBE": 3.43}, "binding_energy_eV": {"r²SCAN+rVV10": 0.55, "HSE06+rVV10": 0.33, "rev-vdW-DF2": 0.37, "RPBE": -0.17}, "top_over_the_free_atom_eV": {"r²SCAN+rVV10": 2.67, "HSE06+rVV10": 3.17, "rev-vdW-DF2": 2.89, "RPBE": 3.6}, "deepest_minimum_over_the_solid_metal_eV": {"r²SCAN+rVV10": 3.27}, "top_over_the_solid_metal_eV": {"r²SCAN+rVV10": 6.49}, "deepest_minimum_over_an_adatom_on_the_perfect_sheet_eV": {"r²SCAN+rVV10": -0.01, "HSE06+rVV10": 0.0, "rev-vdW-DF2": 0.0, "RPBE": -0.02}, "top_over_an_adatom_on_the_perfect_sheet_eV": {"r²SCAN+rVV10": 3.22, "HSE06+rVV10": 3.49, "rev-vdW-DF2": 3.26, "RPBE": 3.41}}, "agreement": {"barrier_from_above": "The 4 functionals span 0.27 eV (8% of r²SCAN+rVV10's value), and agree on the sign.", "binding_energy": "The 4 functionals span 0.72 eV (131% of r²SCAN+rVV10's value), and differ in sign.", "top_over_the_free_atom": "The 4 functionals span 0.93 eV (35% of r²SCAN+rVV10's value), and agree on the sign."}, "rates": {"about": "log₁₀ of the passages a second of an atom at the upper landing, by Arrhenius's law with an assumed, and not calculated, attempt frequency of 10¹³ per second. It leaves out getting away on the far side, and the atom's leaving by easier ways.", "at_100_C": {"r²SCAN+rVV10": -30.5, "HSE06+rVV10": -34.1, "rev-vdW-DF2": -31.2, "RPBE": -33.3, "spread_in_decades": 3.6}, "at_400_C": {"r²SCAN+rVV10": -11.1, "HSE06+rVV10": -13.1, "rev-vdW-DF2": -11.5, "RPBE": -12.7, "spread_in_decades": 2.0}}, "landing_from_above": {"height_A": 2.4, "nearest_neighbours_A": {"N": [2.38]}, "guest_hirshfeld_moment_muB": 0.81, "guest_bader_charge_e": -0.11, "largest_move_of_a_sheet_atom_A": 0.05, "cell_moment_muB": {"r²SCAN+rVV10": 1.0, "HSE06+rVV10": 1.0, "rev-vdW-DF2": 1.0, "RPBE": 1.0}, "highest_filled_and_lowest_empty_level_from_the_upper_vacuum_eV": {"r²SCAN+rVV10": [-5.32, -3.89], "HSE06+rVV10": [-5.33, -3.47]}}, "top_of_the_path": {"height_A": 0.27, "nearest_neighbours_A": {"B": [1.96, 2.16], "O": [2.19]}, "guest_hirshfeld_moment_muB": 0.39, "guest_bader_charge_e": 0.0, "sheet_bonds_opened": ["B–O from 1.37 to 3.08 Å"], "largest_move_of_a_sheet_atom_A": 2.2, "cell_moment_muB": {"r²SCAN+rVV10": 1.0, "HSE06+rVV10": 1.0, "rev-vdW-DF2": 1.0, "RPBE": 1.0}, "highest_filled_and_lowest_empty_level_from_the_upper_vacuum_eV": {"r²SCAN+rVV10": [-4.45, -3.16], "HSE06+rVV10": [-4.9, -2.77]}, "energy_of_bending_the_sheet_alone_eV": 6.5}, "path": {"about": "From above to below, in r²SCAN+rVV10. Energies count from the landing from above, and the images' include the smearing's entropy.", "steps": [{"minimum_eV": 0.0, "height_A": 2.4, "nearest_neighbours_A": {"N": [2.38]}}, {"hop": "climbed", "top_eV": 3.22, "images_height_A": [2.4, 2.49, 2.34, 1.61, 0.27, -1.53, -2.37, -2.4, -2.33], "images_eV": [0.0, 0.15, 0.23, 2.14, 3.22, 2.92, 1.14, 0.01, 0.08], "images_cell_moment_muB": [1.0, 1.0, 1.0, 1.0, 1.0, 1.0, 1.0, 1.0, 1.0], "its_dips_relaxed": [{"minimum_eV": 0.0, "height_A": -2.4, "nearest_neighbours_A": {"N": [2.38]}}]}, {"minimum_eV": 0.08, "height_A": -2.33, "nearest_neighbours_A": {"O": [2.8, 2.81, 2.81]}}, {"hop": "climbed", "top_eV": 0.16, "images_height_A": [-2.33, -2.35, -2.4, -2.48, -2.51, -2.51, -2.43, -2.41, -2.4], "images_eV": [0.08, 0.09, 0.11, 0.15, 0.16, 0.14, 0.06, 0.01, 0.0], "images_cell_moment_muB": [1.0, 1.0, 1.0, 1.0, 1.0, 1.0, 1.0, 1.0, 1.0]}, {"minimum_eV": 0.0, "height_A": -2.4, "nearest_neighbours_A": {"N": [2.38]}}], "crosses_this_far_from_the_axis_A": 0.8}, "structures": {"about": "Cartesian positions in Å, from r²SCAN+rVV10, of the guest and of 24 of the sheet's atoms about its way.", "cell": [[14.996, 0.0, 0.0], [-7.498, 12.987, 0.0], [0.0, 0.0, 14.0]], "empty": ["O 1.34 -0.77 0.00", "B -1.22 2.17 0.00", "O 0.00 1.54 0.00", "N -1.25 3.62 0.00", "B 1.27 -2.14 0.00", "N 2.51 -2.89 0.00", "B 2.49 -0.03 0.00", "N 3.76 -0.73 0.00", "B 1.22 2.17 0.00", "N 2.46 1.42 0.00", "B 0.00 4.34 0.00", "N 1.25 3.62 0.00", "B 3.76 -2.17 0.00", "N -3.76 -0.73 0.00", "B -2.50 -4.33 0.00", "B -3.76 -2.17 0.00", "N -2.51 -2.89 0.00", "B -2.49 -0.03 0.00", "O -1.34 -0.77 0.00", "B -3.72 2.15 0.00", "N -2.46 1.42 0.00", "B 0.00 -4.30 0.00", "B -1.27 -2.14 0.00", "N 0.00 -2.84 0.00"], "landing_from_above": ["Au -2.45 1.41 2.44", "O 1.34 -0.77 -0.01", "B -1.20 2.18 0.03", "O 0.00 1.54 0.00", "N -1.25 3.62 -0.01", "B 1.27 -2.14 -0.01", "N 2.51 -2.89 0.00", "B 2.49 -0.03 -0.01", "N 3.76 -0.73 0.00", "B 1.22 2.18 0.00", "N 2.46 1.42 -0.01", "B 0.00 4.34 -0.01", "N 1.25 3.62 0.00", "B 3.76 -2.17 0.00", "N -3.76 -0.73 0.00", "B -2.50 -4.33 0.00", "B -3.76 -2.17 0.00", "N -2.51 -2.89 0.01", "B -2.49 -0.05 0.04", "O -1.33 -0.78 0.01", "B -3.74 2.16 0.04", "N -2.46 1.42 0.05", "B 0.00 -4.30 0.00", "B -1.27 -2.15 0.01", "N 0.00 -2.84 0.00"], "top_of_the_path": ["Au -0.72 -0.42 -0.16", "O 1.40 -0.83 -0.55", "B -1.28 2.27 0.54", "O -0.03 1.63 0.56", "N -1.27 3.68 0.48", "B 1.31 -2.26 -0.57", "N 2.55 -2.93 -0.33", "B 2.50 -0.04 -0.22", "N 3.76 -0.73 -0.15", "B 1.21 2.20 0.27", "N 2.41 1.40 0.03", "B 0.00 4.38 0.34", "N 1.24 3.63 0.25", "B 3.77 -2.18 -0.18", "N -3.73 -0.69 0.08", "B -2.49 -4.32 -0.30", "B -3.70 -2.15 -0.18", "N -2.50 -2.90 -0.48", "B -2.56 0.10 0.25", "O -1.30 -1.43 -2.11", "B -3.79 2.22 0.44", "N -2.53 1.52 0.53", "B 0.03 -4.36 -0.41", "B -1.26 -2.30 -1.08", "N 0.07 -2.96 -0.71"]}, "run_times": ["relaxation with r²SCAN+rVV10 in our DFT code (2 atoms): 4 s on 8 vCPUs (AMD EPYC).", "starting structures, relaxed by the learned potential PET-MAD-S 1.6 (71 atoms): 59 s on 4 vCPUs (AMD EPYC).", "r²SCAN+rVV10 relaxations in our DFT code, with searches for lower electronic states, 11 runs (71 to 72 atoms): 30 to 248 s each on 16 vCPUs (AMD EPYC, Intel Xeon).", "a search for resting places and paths, by the learned potential PET-MAD-S 1.6 (72 atoms): 2,158 s on 8 vCPUs (AMD EPYC).", "r²SCAN+rVV10 climbing elastic band in our DFT code, with a search for lower electronic states at its top, 2 runs (72 atoms): 874 to 940 s each on 16 vCPUs (AMD EPYC).", "single points in our DFT code, with searches for lower electronic states, by r²SCAN+rVV10, rev-vdW-DF2, RPBE, 4 runs (1 to 72 atoms): 37 to 361 s each on 16 vCPUs (AMD EPYC, Intel Xeon).", "HSE06+rVV10 single point in our DFT code, started from r²SCAN+rVV10's, with searches for lower electronic states, 4 runs (1 to 72 atoms): 15 to 25 s each on one H200.", "single points in our DFT code, with searches for lower electronic states, by r²SCAN+rVV10 (71 atoms): 180 s on 16 vCPUs (AMD EPYC).", "r²SCAN+rVV10 relaxation of the solid metal in our DFT code (1 atoms): 9 s on 8 vCPUs (AMD EPYC)."]}